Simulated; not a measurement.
{"formula": "Hf2Au", "space_group": "I4/mmm", "property": "electron–phonon coupling and superconductivity", "method": {"name": "Harmonic phonons and their coupling to the electrons by linear response in PBEsol, with spin–orbit coupling, and then the isotropic Eliashberg equations, with an assumed μ* of 0.13, the conventional value (arXiv:cond-mat/9604124), which we take at the phonons' root mean square energy", "program": "dft", "known_error": "In our tests on 11 heavy superconductors it gave 0.4 to 3.4 times the measured transition temperatures, and typically 0.8 times."}, "notes": ["The mesh of phonons stands for a supercell 12 Å wide. The electrons' smearing of 0.4 eV, with which the phonons were calculated, can hide a weak charge-density wave. For the sums over the Fermi surface, the phonons and their coupling were interpolated onto a much denser mesh.", "The anisotropic transition temperature is from equations that let the gap vary over the Fermi surface, and follow the density of states away from the Fermi level.", "A transition temperature of zero means that none was found down to 0.1 K.", "It's in PBEsol since the DFT code's linear response in r²SCAN doesn't take spin–orbit coupling."], "caution": "Some of these results are doubtful; see the notes after them.", "values": {"electron_phonon_coupling_lambda": 0.38, "lambda_by_the_element_that_moves": {"Hf": 0.14, "Au": 0.24}, "three_lowest_branches_share_of_lambda_percent": 77, "most_strongly_coupled_share_of_the_zone_that_gives_half_of_lambda_percent": 35, "superconducting_temperature_K": 0.0, "superconducting_temperature_at_other_mu_star_K": {"0.10": 0.19, "0.16": 0}, "superconducting_temperature_anisotropic_K": 0.15, "sommerfeld_coefficient_with_phonon_enhancement_mJ_per_K2_per_mol_of_formula_units": 4.0, "states_of_both_spins_at_fermi_level_per_eV_per_atom": 0.41, "plasma_energy_eV": 3.7, "root_mean_square_fermi_speed_1e6_m_per_s": 0.5, "coupling_weighted_logarithmic_mean_phonon_energy_meV": 6.6, "coupling_weighted_root_mean_square_phonon_energy_meV": 8.8, "lambda_times_mean_square_phonon_energy_meV2": 29, "phonon_energy_below_which_half_of_lambda_lies_meV": 5.7, "highest_phonon_energy_meV": 21}, "structure": {"cell": {"a": 3.228, "c": 11.683}, "sites": [["Hf", "4e", 0, 0, 0.338], ["Au", "2a", 0, 0, 0]], "relaxed_in": "r²SCAN", "starting_structure": "a measured one from the Crystallography Open Database"}, "ground_state": {"method": "r²SCAN", "program": "dft", "energy_above_hull_meV_per_atom": 0, "magnetic_order": "none"}, "notes_on_the_results": {"notes": ["The values aren't for the structure given, but for the one to which it relaxes again in PBEsol without spin–orbit coupling, where its volume is 2.3% smaller.", "With an eighth of the points on the mesh for the Fermi surface, λ comes out 7% lower. The density of states on the mesh for the Fermi surface is 3% above the converged one, so λ is probably about as much too high. The figure that is given for the states at the Fermi level is the converged one, and not the mesh's. The phonons' own mesh wasn't refined. The phonons were calculated directly at none of the wavevectors that would double the primitive cell, so an instability there could be missed."]}, "run_times": {"this_property": ["PBEsol single point (3 atoms, 147 k-points): 5 s on 4 vCPUs (AMD EPYC).", "PBEsol relaxation, 2 runs (3 atoms, 5 steps): 9 s (576 k-points) and 28 s (3,888 k-points) on 4 vCPUs (AMD EPYC).", "PBEsol+SOC DFPT electron–phonon coupling with its ground state, Boltzmann resistivity and Eliashberg equations (3 atoms, 675 k-points, 25-point q-mesh, 12,800-point fine k- and q-mesh): 98 min on 60 vCPUs (Intel Xeon).", "Together these used 99 vCPU-hours."]}}